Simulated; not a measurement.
{"formula": "MoPd3Pt4", "space_group": "I4/mmm", "property": "magnetic moments under pressure", "method": {"name": "r²SCAN, from cells of slightly less and more volume with the shape and atoms relaxed, at 0 K", "program": "dft", "known_error": "In our tests of r²SCAN on three strongly magnetic metals, the net moment's fall with pressure was within 12% of the measured one in two of them, but three times too small in YFe₂, and in 29 crystals whose d ln m/d ln V was 1 or more, another meta-GGA found no magnetic order in half, and typically differed by a factor of two in the rest."}, "notes": ["The values leave out spin–orbit coupling."], "caution": "The crystal's structure or ground state is in some doubt; see the notes after the results.", "structure": {"cell": {"a": 3.923, "c": 15.712}, "sites": [["Mo", "2a", 0, 0, 0], ["Pd", "2b", 0, 0, 0.5], ["Pd", "4e", 0, 0, 0.2516], ["Pt", "8g", 0, 0.5, 0.1205]], "relaxed_in": "r²SCAN", "starting_structure": "a calculated one from the Alexandria database"}, "values": {"log_moment_slope_with_log_volume": 1.89, "hydrostatic_bulk_modulus_GPa": 238}, "ground_state": {"method": "r²SCAN", "program": "dft", "energy_above_hull_meV_per_atom": 21, "magnetic_order": "ferromagnetic", "kind_of_order_is_decided_in_this_method": false}, "notes_on_the_results": {"notes": ["With 2% less and more volume (steps of 0.02 in ln V), and the shape and atoms relaxed, in the same magnetic order, the pressure changes by +5.03 and −4.49 GPa, which is a bulk modulus of 238 GPa. Each 1% of volume changes a by 0.32% and c by 0.36%.", "The integral of the spin density's size, which is 0.08 μB per atom, changes by −3.89% when squeezed and by +3.65% when stretched, so d ln m/d ln V is 1.89. The net moment changes by −0.012 and +0.010 μB per formula unit.", "The remaining notes are on the crystal's structure and ground state.", "The magnetic order is undecided, since the lowest states are too close to rank with confidence. DFT often gives a metal weak moments that the real one lacks, so this one's may not be real.", "Spin–orbit coupling takes the ground state's largest spin moment from 0.29 to 0.20 μB."]}, "run_times": {"this_property": ["r²SCAN relaxation in a fixed cell, 7 runs (8 atoms, 800 k-points, spin-polarised): from 16 s to 42 s (both of those: 3 steps) on 16 vCPUs, summing to 3.3 min."]}}